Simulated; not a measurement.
{"formula": "Na(NH3)2NH2", "space_group": "C222_1", "property": "relaxed structure and formation energy", "method": {"name": "r²SCAN+rVV10", "program": "dft", "known_error": "On molecular and organic crystals with hydrogen in our tests, none with a Hubbard U, it put 14 formation energies 0.1 eV per atom below their measured enthalpies, and made volumes 5% too small, on average. Its competing phases and elements may have used any of our builds. Put on one zero, their energies agreed within 0.13 meV per atom in nine of ten, but about one magnetic run in fifty ended in another state."}, "notes": ["The hull is built from a list of measured and predicted phases of these elements, in the same method. Most of those were relaxed by a learned potential and then loosely by DFT, which in a few left the potential's cell as it was.", "The formation energy leaves out zero-point energy, which matters with so much hydrogen, and in our tests those of compounds rich in N–H bonds lay 0.06 to 0.19 eV per atom below their measured enthalpies.", "A label such as N1 counts that element's sites, in the structure's order.", "The formation energy is relative to bcc Na, N₂ molecules and H₂ molecules.", "Our list of phases has no other structure of this formula, so none was compared.", "The gap in r²SCAN+rVV10 is typically 20 to 30% too narrow, by our tests."], "values": {"formation_energy_eV_per_atom": -0.387, "energy_above_hull_meV_per_atom": 1, "cohesive_energy_eV_per_atom": 3.24, "band_gap_eV": 3.04, "gap_is_direct": false, "least_direct_gap_eV": 3.1, "density_g_per_cm3": 1.3, "volume_Å3_per_atom": 7.8, "magnetic_order": "none", "dimensions_of_bonding": 1, "is_polar": false, "nearest_neighbours_Å": {"N–H": 1.02, "Na–N": 2.43}, "neighbours": {"Na": "6 N (2 at 2.43, 2 at 2.47 and 2 at 3.06 Å) [2 more N at 3.35 Å]", "N1": "2 H at 1.02 Å (102° apart) and 2 Na at 2.43 Å (Na–N–Na 83°)", "N2": "3 H (2 at 1.02 and 1 at 1.03 Å) and 2 Na at 2.47 and 3.06 Å (Na–N–Na 70°)", "H1": "1 N at 1.02 Å, facing 1 N at 2.65 Å (N–H···N 154°)", "H2": "1 N at 1.02 Å, facing 1 N at 3.03 Å (N–H···N 172°, beyond van der Waals contact)", "H3 and H4": "1 N at 1.02 to 1.03 Å, facing 1 N at 2.26 to 2.27 Å (N–H···N 150 to 176°)"}, "shortest_distances_of_other_pairs_Å": {"Na–Na": 3.23}, "lowest_mixture_of_other_formulas": [{"formula": "NH3", "space_group": "P2_13", "share_of_atoms": 0.667, "formation_energy_eV_per_atom": -0.365, "structure_is_from": "the Materials Project"}, {"formula": "NaNH2", "space_group": "Fddd", "share_of_atoms": 0.333, "formation_energy_eV_per_atom": -0.436, "structure_is_from": "the Materials Project"}], "energy_above_that_mixture_meV_per_atom": 1}, "structure": {"cell": {"a": 6.42, "b": 10.001, "c": 5.831}, "sites": [["Na", "4b", 0, 0.0694, 0.25], ["N", "4a", 0.718, 0, 0], ["N", "8c", 0.2276, 0.1716, 0.9559], ["H", "8c", 0.1229, 0.3506, 0.5012], ["H", "8c", 0.1177, 0.4924, 0.8646], ["H", "8c", 0.2213, 0.1475, 0.7856], ["H", "8c", 0.2176, 0.2741, 0.9652]], "relaxed_in": "r²SCAN+rVV10", "before_relaxation": {"source": "a guess, made by putting other elements into another crystal's structure, and relaxing or resizing it with learned potentials", "space_group": "C222_1", "cell": {"a": 6.641, "b": 9.741, "c": 6.192}, "sites": [["Na", "4b", 0, 0.075, 0.25], ["N", "4a", 0.7388, 0, 0], ["N", "8c", 0.2417, 0.1689, 0.98], ["H", "8c", 0.1139, 0.3582, 0.5137], ["H", "8c", 0.1419, 0.4871, 0.8736], ["H", "8c", 0.2242, 0.1443, 0.8213], ["H", "8c", 0.2389, 0.2745, 0.9881]]}}, "notes_on_the_results": {"notes": ["DFT reaches this structure both by itself and after a learned potential has taken the relaxation's first steps. No distortion of lower symmetry was looked for, except any that an order of spins or orbitals brings, so the crystal may be unstable against one.", "Through its 6 N, Na shares faces with 2 Na.", "The strongest bonds, judged by their lengths, form chains, and the shortest contact between those is H–H at 2.02 Å. Between atoms other than H it is N–N at 3.29 Å.", "No moments survive from a start with parallel spins.", "The band gap is indirect, from a point near k = (0.55, 0, 0) to Γ. The least direct gap lies at Γ. Here k is in the reciprocal axes of the conventional cell."]}, "run_times": {"relaxation_and_ground_state": ["The learned potential PET-MAD, first guess at the structure, which DFT may not use (24 atoms): 31 s on 4 vCPUs (AMD EPYC).", "r²SCAN+rVV10 single point, 2 runs (24 atoms, 48 k-points, spin-polarised): 16 to 17 s each on 4 vCPUs (Intel Xeon).", "r²SCAN+rVV10 relaxation, 4 runs (24 atoms): from 9 s (36 k-points, 7 steps) to 13 s (48 k-points, 11 steps) on 16 vCPUs (Intel Xeon), summing to 42 s.", "r²SCAN+rVV10 single point with band energies (24 atoms, 48 k-points, bands at 59 k-points): 7 s on 16 vCPUs (Intel Xeon).", "r²SCAN+rVV10 single point with band energies (24 atoms, 48 k-points, bands at 12 k-points): 8 s on 4 vCPUs (Intel Xeon).", "Together these used 18 vCPU-minutes."]}}